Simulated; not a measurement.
{"formula": "BiNiO3", "space_group": "R3", "property": "band gap", "method": {"name": "HSE06, without phonons or spin–orbit coupling", "program": "dft", "known_error": "In our tests on 44 magnetic insulators of 3d metals, HSE06 missed the measured gap, mostly an edge of absorption, by 0.7 eV on average, and was usually too wide."}, "notes": ["The least direct gap is taken within one spin.", "Spin–orbit coupling, which is left out, may narrow or close this gap.", "In our tests on 266 insulators with bismuth, it took 0.45 eV off the gap in the median, and up to 1.7.", "HSE06 can hold up moments and open a false gap in a compound that is really a metal, as many with one d electron or a mixed valence are.", "HSE06 with spin–orbit coupling isn't set up here for magnets.", "Coordinates of k are in the reciprocal axes of the conventional cell.", "The remaining notes are on the crystal's structure and ground state.", "The crystal's structure is within 0.1 Å of space group R3c.", "r²SCAN+U can choose the wrong magnetic order, or give one to a crystal that really has none."], "caution": "The crystal's structure or ground state is in some doubt; see the notes after the results.", "values": {"band_gap_eV": 0.16, "gap_type": "indirect", "valence_top_at": "zone-boundary point k = (0.5, 0, 0.5)", "conduction_bottom_at": "zone-boundary point k = (0, 0.5, 1)", "least_direct_gap_eV": 0.55, "least_direct_gap_at": "zone-boundary point k = (0, 0.5, 1)", "band_gap_with_spin_orbit_eV": null, "sizes_of_the_largest_moments_within_atomic_spheres_μB": {"Ni": 1.49}}, "measured": ["Measured on BiNiO3 (triclinic distorted perovskite, P-1): band gap 1.1 eV (powder, soft X-ray emission and absorption).", "Measured on NiBiO3 (P-1): ordered moment 1.76 μB (for Ni, 5 K, neutron powder diffraction)."], "structure": {"cell": {"a": 5.478, "c": 13.364}, "sites": [["Bi", "3a", 0, 0, 0], ["Bi", "3a", 0, 0, 0.4988], ["Ni", "3a", 0, 0, 0.2258], ["Ni", "3a", 0, 0, 0.7226], ["O", "9b", 0.1079, 0.7627, 0.7962], ["O", "9b", 0.1117, 0.3565, 0.298]], "relaxed_in": "r²SCAN+U (U = 2.4 eV on Ni)", "starting_structure": "a calculated one from the Materials Project"}, "ground_state": {"method": "r²SCAN+U", "program": "dft", "energy_above_hull_meV_per_atom": 75, "band_gap_eV": 0.0, "band_gap_with_spin_orbit_eV": 0.0, "magnetic_order": "ferromagnetic", "kind_of_order_is_decided_in_this_method": false}, "notes_on_the_results": {"notes": ["Both edges belong to the majority spin.", "The remaining notes are on the crystal's structure and ground state.", "Started from a learned potential's guess instead, DFT relaxes the crystal into another form, with space group R3 and 12.31 Å³ per atom, which is 38 meV per atom lower.", "Another structure of this formula, one from the Materials Project in space group P2_1/m, lies 42 meV per atom below the crystal.", "The Ni ions lie on a symmetry axis and, by a rough count from the net moment, may have their d level partly filled, and no run started from a Jahn–Teller distortion that alternates from ion to ion. So r²SCAN+U could have missed a gap that needs such a distortion, or an order of the orbitals or charges.", "The crystal comes out as a metal with its U, which suits insulators: a U favours moments, and an order of charges or orbitals that would open a gap can be missed."]}, "run_times": {"this_property": ["HSE06 single point with band energies, 3 runs (10 atoms, 5×5×5 k-mesh, spin-polarised): from 70 s to 73 s (both of those: bands at 10 k-points) on 16 vCPUs (AMD EPYC), summing to 3.5 min.", "PBEsol+U single point, 6 runs (10 atoms, 3×3×3 k-mesh, spin-polarised): 9 to 22 s each on 4 vCPUs (Intel Xeon), summing to 1.7 min.", "PBEsol+U search for the lowest filling of the orbitals (10 atoms, 3×3×3 k-mesh, spin-polarised, light settings): 2.0 min on 4 vCPUs (Intel Xeon).", "Together these used 72 vCPU-minutes."]}}